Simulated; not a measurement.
{"material": "amorphous B₄₀Si₃₇Al₂₃ oxide", "family": "silicate glasses and oxynitrides", "design": {"base": "Al", "second": "B", "second_percent": 40, "third": "Si", "third_percent": 37, "fourth": null, "fourth_percent": 0, "nitrogen": 0}, "nominal_atomic_percent": {"Al": 8.57, "B": 14.9, "O": 62.76, "Si": 13.78}, "method": "One cell of this glass, which learned potentials quenched from the melt and DFT then relaxed. One cell's values scatter about the glass's. Springs kept the hot anions from pairing. So fast a quench leaves more disorder than a real glass has, and the composition may really crystallise or unmix. VASP then calculated the cells in r²SCAN+rVV10 at one k-point, without spin. A cell counts as relaxed if no force is over 0.15 eV/Å. A learned potential proposes how the ions follow a strain or a field, and directions in which it slides are pinned. That can leave one cell's modulus a fifth too high. The moduli are Voigt's averages, an upper bound. Neighbours are counted within 1.32 times the cation's usual distance to its three nearest anions, and their means are over the cations. The mean bond length averages each kind of bond's median. The formation energy is from the elements' crystals and molecules, whose runs had their own cutoff and k-meshes, with no correction. The electrons' responses are plain r²SCAN's. The spectrum is of independent electrons on a finer mesh, with the empty bands raised by HSE06's shift. Tauc's line is fitted where α is 30,000 to 200,000 per cm, and no gap is given where it ends well below the cells' lowest transitions. The index is at 633 nm, from ε∞ in a finite field, with that spectrum's dispersion.", "check_against_measurements": {"summary": "Against measurements on dense films and bulk glasses of oxides and oxynitrides, this method's mean error, and its root-mean-square error in a change, were: density 1% low and 5% (45 cases); Young's modulus 18% low and 21% (29 cases); index 1% high and 3% (34 cases); dielectric constant κ 3% low and 37% (76 cases); Tauc gap 13% low and 23% (31 cases, and 1 with no value). Over amorphous materials of all sorts, they were 1% high and 2% for 50 bond lengths, and 1% high and 13% for 53 coordination numbers. No formation energy or thermal conductivity was compared.", "properties": {"density": {"bar": "met", "least_change_taken_as_resolved": "12%"}, "Young's modulus": {"bar": "missed, with an error in a change of 21% (23% among films), against a bar of 11% and 64% for predicting no change", "least_change_taken_as_resolved": "26%"}, "refractive index": {"bar": "missed, with an error in a change of 4.1% among films, against a bar of 3.5% and 19% for predicting no change", "least_change_taken_as_resolved": "7%"}, "dielectric constant κ": {"bar": "missed, with an error in a change of 37% (45% among films), against a bar of 15% and 90% for predicting no change", "least_change_taken_as_resolved": "57%"}, "Tauc gap": {"bar": "missed, with an error in a change of 23%, against a bar of 9% and 39% for predicting no change", "least_change_taken_as_resolved": "26%"}, "mean bond length": {"bar": "missed, with an error in a change of 2.7% among films, against a bar of 2% and 22% for predicting no change", "least_change_taken_as_resolved": "4%"}, "mean coordination number": {"bar": "missed, with an error in a change of 13% (15% among films), against a bar of 10% and 69% for predicting no change", "least_change_taken_as_resolved": "17%"}}}, "atoms_in_the_cell": {"Al": 9, "B": 15, "O": 64, "Si": 14}, "density_g_per_cm3": 2.232, "youngs_modulus_gpa": 53.812, "mean_coordination": 3.632, "mean_bond_length_angstrom": 1.57, "formation_energy_ev_per_atom": -2.837, "static_dielectric_constant": 4.41, "refractive_index": 1.501, "tauc_gap_ev": 7.228, "bulk_modulus_gpa": 38.306, "shear_modulus_gpa": 21.255, "electronic_dielectric_constant": 2.228, "hse06_gap_between_levels_at_gamma_ev": 6.433, "failures": [], "structure_from_the_learned_potential": {"cubic_cell_side_angstrom": 11.101, "positions_angstrom": {"Al": [[5.309, 5.429, 9.795], [10.665, 0.623, 1.558], [7.952, 7.043, 5.388], [9.951, 2.668, 10.168], [5.162, 2.625, 9.7], [0.539, 9.277, 4.956], [6.256, 9.594, 5.535], [1.649, 7.482, 10.222], [1.729, 1.241, 0.298]], "B": [[9.011, 10.136, 5.736], [9.36, 1.812, 3.829], [6.693, 8.327, 3.068], [3.804, 0.657, 8.408], [9.748, 5.582, 3.463], [3.68, 5.342, 6.087], [7.749, 8.952, 9.816], [0.348, 7.044, 3.652], [1.563, 8.477, 7.54], [4.205, 7.031, 0.305], [10.349, 1.943, 6.121], [10.436, 10.982, 7.749], [2.904, 3.615, 10.625], [8.966, 8.755, 7.673], [0.79, 4.885, 9.724]], "O": [[4.169, 6.597, 6.07], [6.838, 3.136, 7.041], [9.232, 3.463, 0.362], [9.98, 9.808, 4.903], [6.441, 3.952, 9.424], [0.828, 7.312, 4.957], [9.447, 10.092, 7.274], [2.318, 5.142, 5.795], [7.757, 10.514, 5.64], [3.467, 10.335, 2.148], [6.142, 3.824, 4.488], [5.142, 10.036, 0.172], [9.566, 7.508, 1.152], [7.896, 5.611, 0.538], [2.516, 0.25, 8.03], [4.111, 4.074, 10.13], [7.05, 3.447, 1.953], [1.599, 10.249, 4.069], [0.193, 8.211, 2.985], [4.102, 1.963, 8.498], [2.958, 2.422, 0.14], [6.978, 8.296, 4.422], [10.232, 3.239, 6.505], [9.152, 6.299, 4.421], [5.383, 6.418, 8.425], [4.031, 7.932, 1.333], [4.998, 10.546, 4.882], [5.825, 1.497, 3.287], [7.244, 7.359, 2.311], [4.673, 10.764, 8.8], [1.02, 9.321, 6.675], [10.986, 5.617, 6.846], [9.63, 1.495, 2.562], [8.171, 2.351, 4.191], [10.294, 1.574, 4.828], [1.354, 0.77, 1.989], [5.813, 8.534, 6.83], [10.65, 1.029, 7.095], [3.218, 6.853, 10.479], [3.271, 1.181, 3.838], [7.431, 8.205, 10.903], [6.004, 1.302, 10.399], [8.684, 2.443, 8.959], [9.163, 4.662, 2.69], [0.631, 6.182, 9.591], [8.747, 8.494, 8.974], [8.802, 7.979, 6.626], [8.684, 4.811, 7.994], [1.706, 4.248, 10.49], [7.12, 10.119, 9.537], [0.009, 10.707, 8.883], [2.07, 10.887, 10.564], [1.867, 7.184, 7.33], [0.873, 8.269, 0.416], [11.056, 1.549, 11.079], [4.974, 1.875, 5.751], [10.963, 3.968, 9.052], [0.026, 5.805, 3.253], [5.334, 6.297, 0.188], [6.748, 6.129, 6.182], [5.889, 9.303, 2.589], [4.431, 4.282, 6.478], [10.275, 10.068, 1.385], [1.786, 8.858, 8.892]], "Si": [[6.806, 2.784, 3.415], [10.194, 4.426, 7.581], [7.667, 3.562, 8.36], [10.77, 8.554, 1.402], [5.744, 10.859, 10.032], [8.328, 4.275, 1.363], [5.564, 6.943, 6.924], [4.634, 9.407, 1.553], [2.424, 0.043, 3.072], [8.002, 7.173, 0.9], [5.632, 3.333, 5.957], [1.22, 6.239, 6.202], [4.777, 0.957, 4.434], [1.621, 10.536, 9.094]]}}, "structure_relaxed_by_dft": {"cubic_cell_side_angstrom": 11.068, "positions_angstrom": {"Al": [[5.304, 5.419, 9.795], [10.617, 0.626, 1.532], [7.943, 7.022, 5.376], [9.942, 2.648, 10.121], [5.16, 2.634, 9.686], [0.515, 9.243, 4.927], [6.234, 9.571, 5.534], [1.639, 7.465, 10.18], [1.738, 1.228, 0.319]], "B": [[8.973, 10.139, 5.715], [9.313, 1.79, 3.806], [6.673, 8.301, 3.069], [3.799, 0.668, 8.381], [9.714, 5.541, 3.449], [3.683, 5.331, 6.061], [7.75, 8.924, 9.784], [0.325, 7.015, 3.63], [1.545, 8.456, 7.509], [4.183, 7.031, 0.31], [10.32, 1.944, 6.092], [10.411, 10.966, 7.723], [2.904, 3.614, 10.623], [8.959, 8.733, 7.642], [0.782, 4.873, 9.692]], "O": [[4.177, 6.589, 6.06], [6.829, 3.134, 7.02], [9.229, 3.449, 0.344], [9.937, 9.803, 4.877], [6.433, 3.951, 9.408], [0.818, 7.286, 4.93], [9.413, 10.084, 7.245], [2.327, 5.134, 5.75], [7.715, 10.511, 5.626], [3.48, 10.372, 2.135], [6.099, 3.799, 4.451], [5.145, 10.01, 0.161], [9.537, 7.469, 1.131], [7.857, 5.57, 0.537], [2.509, 0.246, 8.008], [4.122, 4.071, 10.142], [7.021, 3.385, 1.921], [1.613, 10.175, 4.049], [0.154, 8.191, 2.977], [4.082, 1.978, 8.494], [2.952, 2.422, 0.179], [6.958, 8.272, 4.426], [10.168, 3.241, 6.465], [9.137, 6.277, 4.407], [5.373, 6.398, 8.421], [3.984, 7.947, 1.325], [4.944, 10.483, 4.882], [5.764, 1.461, 3.273], [7.234, 7.338, 2.311], [4.683, 10.743, 8.756], [0.978, 9.295, 6.651], [10.967, 5.597, 6.821], [9.578, 1.487, 2.533], [8.113, 2.303, 4.178], [10.254, 1.561, 4.802], [1.329, 0.767, 1.998], [5.833, 8.515, 6.843], [10.639, 1.045, 7.077], [3.208, 6.836, 10.438], [3.223, 1.192, 3.88], [7.41, 8.168, 10.858], [5.999, 1.308, 10.376], [8.669, 2.431, 8.923], [9.106, 4.615, 2.698], [0.607, 6.172, 9.567], [8.752, 8.466, 8.946], [8.808, 7.947, 6.599], [8.658, 4.82, 7.985], [1.712, 4.241, 10.44], [7.134, 10.103, 9.508], [0.004, 10.68, 8.866], [2.084, 10.85, 10.543], [1.874, 7.167, 7.298], [0.885, 8.236, 0.425], [11.043, 1.543, 11.034], [4.99, 1.842, 5.759], [10.933, 3.944, 9.012], [0.021, 5.774, 3.213], [5.322, 6.302, 0.218], [6.742, 6.103, 6.172], [5.866, 9.277, 2.588], [4.424, 4.263, 6.455], [10.236, 10.04, 1.345], [1.769, 8.83, 8.869]], "Si": [[6.758, 2.74, 3.39], [10.158, 4.417, 7.55], [7.652, 3.56, 8.341], [10.73, 8.526, 1.388], [5.753, 10.832, 9.992], [8.3, 4.229, 1.351], [5.568, 6.925, 6.924], [4.621, 9.407, 1.547], [2.405, 0.054, 3.076], [7.97, 7.135, 0.891], [5.625, 3.316, 5.938], [1.226, 6.22, 6.171], [4.737, 0.934, 4.445], [1.615, 10.504, 9.078]]}}, "run_times": ["melt and quench on the learned potential PET-MAD-S 1.6 (with VASP's single points, to correct its pressure), 6 runs (102 atoms): 6,135 to 7,342 s each on 4 vCPUs (AMD EPYC).", "r²SCAN+rVV10 relaxation in VASP, 6 runs (102 atoms): 213 to 706 s each on 16 vCPUs (AMD EPYC, Intel Xeon).", "r²SCAN response to a field in VASP, 4 runs (102 atoms): 580 to 1,855 s each on 16 vCPUs (AMD EPYC, Intel Xeon).", "r²SCAN response to a field in VASP (again, by damped steps, as the Born charges had missed their sum rule), 3 runs (102 atoms): 1,411 to 2,695 s each on 16 vCPUs (AMD EPYC).", "r²SCAN+rVV10 force constants in VASP, 4 runs (102 atoms): 565 to 832 s each on 16 vCPUs (AMD EPYC, Intel Xeon).", "r²SCAN+rVV10 elastic constants in VASP, 5 runs (102 atoms): 539 to 1,014 s each on 16 vCPUs (AMD EPYC, Intel Xeon).", "HSE06 levels in VASP, 4 runs (102 atoms): 69 to 170 s each on 16 vCPUs (AMD EPYC, Intel Xeon).", "r²SCAN optical spectrum in VASP, 4 runs (102 atoms): 503 to 883 s each on 16 vCPUs (AMD EPYC).", "r²SCAN+rVV10 elastic constants in VASP, with no result: 1,104 s on 16 vCPUs (AMD EPYC)."]}